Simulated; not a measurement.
{"material": "amorphous Sb₁₈Si₇Te₇₀Se₅", "nominal_atomic_percent": {"Sb": 18.0, "Se": 5.0, "Si": 7.0, "Te": 70.0}, "how_its_cells_were_made": "A learned potential (a NEP) cooled 6 melts of about 100 atoms (starting temperature 1200 K) at 0.7 K/ps, under 0.3 GPa, and another, PET-MAD, annealed them. VASP, in r²SCAN+rVV10 without spin, then relaxed each glass's atoms and volume at 0 K. The melts were cooled under a load, which was chosen to bring six trial glasses near their measured densities. So fast a quench leaves more disorder than a real glass has, and the composition may really crystallise or unmix.", "cells": 6, "density": {"method": "The volume that VASP's r²SCAN+rVV10 gave after the learned potential's quench.", "known_error": "It was about 4% under the measured density in 32 chalcogenide glasses and films.", "g_per_cm3": 5.5}, "thermal_conductivity": {"method": "Calculated by the harmonic theory of Allen and Feldman, in r²SCAN+rVV10 without spin, by our plane-wave PAW DFT code. That relaxed each cell's atoms again at its volume, to 0.003 eV/Å, and found its force constants by perturbation theory, at 300 eV and Γ. They were interpolated to 4×4×4 wavevectors, with the long-ranged forces of the Born charges. Those forces are left out in cells 1, 3, 4, 5 and 6, where the filled and empty levels at that k-point, which may be a defect's, lie within 0.5 eV, and the levels there are smeared by 0.05 eV. A mode's diffusivity sums its couplings to the others by the heat flux, and we gave that sum's delta function a Gaussian's standard deviation of 0.27 to 0.28 meV, which is four spacings of the lower half of the modes. The modes have Bose–Einstein statistics, and the structure is frozen at every temperature. Anharmonicity, the long free paths of sound waves, any electrons' heat and a film's interfaces are left out.", "known_error": "It usually reads low, and it failed its check on changes. For about 35 chalcogenide glasses and films at room temperature, it gave a median of about 0.75 of the measured value, and 0.6 to 1.15 for eight in ten. Most bulk selenides read about 0.7, as did Ge₂Sb₂Te₅, the best-measured film, while one laboratory's films and two Te-rich glasses mostly read high. It followed the changes among bulk Ge–Ga–Se glasses, but among like tellurides it did worse than assuming none. Other temperatures are unchecked, and many such glasses soften or crystallise below 600 K.", "numerical_tests": "In tests on about ten chalcogenide cells, another k-point moved the value at 300 K by up to 4%, and the recommended 500 eV by about 1% at most. Leaving out the Born charges' forces lowered it by 2 to 6%. VASP's force constants, with our own sum, gave 7% more in one cell. Twice the atoms moved GeSe₂'s by −1 ± 3%.", "cautions": ["Some of these results are doubtful; see the notes after them."], "at_300_k_w_per_m_k": 0.137, "its_standard_error_over_the_cells": 0.003, "by_cell_at_300_k_w_per_m_k": {"1": 0.131, "2": 0.143, "3": 0.145, "4": 0.128, "5": 0.14, "6": 0.137}, "thermal_diffusivity_at_300_k_mm2_per_s": 0.121, "by_temperature_w_per_m_k": {"100 K": 0.13, "150 K": 0.134, "200 K": 0.136, "250 K": 0.137, "300 K": 0.137, "400 K": 0.138, "500 K": 0.138, "600 K": 0.138}, "notes_on_the_results": {"cautions": ["In cells 4, 5 and 6, some interpolated modes away from Γ are imaginary, and are left out."]}}, "minimum_thermal_conductivity": {"method": "Cahill and Pohl's formula, for comparison, with the speeds of sound from Voigt's averages of VASP's r²SCAN+rVV10 elastic constants. For those a learned potential proposed how the ions follow a strain.", "known_error": "It reads high. For about 35 chalcogenides, the value at 300 K was a median 1.3 times the measured one, and 1.1 to 2.1 for eight in ten. Such cells' Young's moduli average about 14% under the measured ones, so the speeds are probably a little low.", "longitudinal_and_transverse_speeds_km_per_s": [2.17, 1.15], "at_300_k_w_per_m_k": 0.23, "at_high_temperature_w_per_m_k": 0.23}, "thermodynamics": {"method": "Our harmonic sums over the same r²SCAN+rVV10 modes of our DFT code, at constant volume.", "known_error": "They weren't checked against measurements. They leave out anharmonicity, expansion, the glass transition and the configurational entropy.", "heat_capacity_j_per_g_k": {"100 K": 0.172, "150 K": 0.19, "200 K": 0.199, "250 K": 0.203, "300 K": 0.206, "400 K": 0.209, "500 K": 0.21, "600 K": 0.211}, "vibrational_entropy_at_300_k_j_per_k_and_mole_of_atoms": 49.0, "zero_point_energy_mev_per_atom": 19.8}, "vibrations": {"method": "Our sums over the same harmonic r²SCAN+rVV10 modes and Allen–Feldman diffusivities of our DFT code, with the cells pooled. A participation ratio is 1 where all atoms share a mode's energy equally.", "known_error": "They weren't checked against measurements. In four cells of various glasses, VASP's wavenumbers agreed within about 5 cm⁻¹ (root mean square). So small a cell describes the lowest band poorly, and overstates a localised mode's participation ratio.", "columns": ["per cent of the modes", "their mean diffusivity in mm²/s", "per cent of the conductivity at 300 K", "their mean participation ratio at Γ", "per cent of the infrared intensity at Γ, by the Born charges of cell 2"], "by_wavenumber_per_cm": {"0 to 50": [25.0, 0.27, 57.2, 0.47, 8.5], "50 to 100": [34.4, 0.118, 34.3, 0.39, 27.8], "100 to 150": [18.9, 0.038, 5.9, 0.18, 30.8], "150 to 200": [14.5, 0.021, 2.4, 0.14, 7.4], "200 to 250": [0.4, 0.0, 0.0, 0.03, 0.7], "250 to 300": [0.1, 0.0, 0.0, 0.03, 0.0], "300 to 350": [2.9, 0.003, 0.1, 0.02, 8.7], "350 to 400": [2.7, 0.004, 0.1, 0.03, 12.9], "400 to 450": [1.0, 0.001, 0.0, 0.03, 3.2], "450 to 500": [0.2, 0.0, 0.0, 0.03, 0.1]}}, "run_times": ["r²SCAN+rVV10 relaxation, perturbation theory and Allen–Feldman sums in our DFT code, 5 runs (100 atoms): 2,901 to 3,415 s each on 16 vCPUs (AMD EPYC).", "r²SCAN+rVV10 relaxation, perturbation theory with a field and Allen–Feldman sums in our DFT code (100 atoms): 3,614 s on 16 vCPUs (AMD EPYC)."]}